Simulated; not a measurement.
{"material": "amorphous Ti₀.₈Si₀.₂O₁.₇₁N₀.₁₉ on GaN", "family": "amorphous insulators on GaN and silicon carbide", "design": {"channel": "GaN", "host": "Ti", "guest": "Si", "share": 0.2, "nitrogen": 0.1}, "what": "one periodic stack of amorphous Ti₀.₈Si₀.₂O₁.₇₁N₀.₁₉ and GaN(0001), with two interfaces", "formula": "Ga120Ti31H18N128O75Si8", "method": "Quenched from the melt with the learned potential PET-MAD, and partly relaxed in r²SCAN with the channel's inner planes held. The barriers use this stack's line-up, HSE06 edges for the channel, and dielectric-dependent PBE0 edges for the vibrating glass. The channel is two mirrored halves, whose backs are capped with hydrogen and face each other across a gap.", "check_against_measurements": {"summary": "Barriers for holes were compared with 18 photoemission values from three groups, mostly of simple oxides on GaN. A change of insulator within one group's values was 0.63 eV off, against 1.03 eV for predicting no change, but among the metal oxides alone it was hardly better than predicting no change. Barriers for electrons failed the same check (1.6 eV off, no better than no change), and oxynitrides, the interface's own dipole and the other properties are unchecked.", "properties": {"barrier for holes": {"bar": "missed, with an error in a change of 0.63 eV, where 0.5 was allowed and predicting no change gives 1.03", "least_change_taken_as_resolved": "0.65 eV"}}, "failed": {"barrier for electrons": "an error in a change of 1.63 eV, against a bar of 0.50 and 1.60 for predicting no change"}}, "caveats": ["The hybrid's gaps of these glasses can miss those of real films by about 2 eV either way. Silica's is 9.9 eV against a measured 8.9 (Afanas'ev and Stesmans, 2000), and MgO's barriers on GaN are 2.3 eV for holes and 0.1 for electrons, against a measured 1.2 and 2.8 (Supardan and colleagues, 2019)."], "caution": "Some of these results are doubtful; see the notes after them.", "against_photoemission": "This very pair wasn't compared. In the check's TiO₂ on GaN, the insulator's conduction edge over the channel's valence edge is 0.53 eV above one group's measured value, and the barrier for holes is 0.34 eV above one group's measured value. Nitrogen moves the valence edge, and this design may miss by another amount.", "quench_ps": 14.1, "barriers_ev": {"electrons": 0.864, "holes": 0.645}, "r2scan_gap_at_one_k_point_ev": 1.998, "largest_force_left_ev_angstrom": 0.108, "structure_from_learned_potential": {"lattice_angstrom": [[9.567, 5.524, 0.0], [-9.567, 5.524, 0.0], [0.0, 0.0, 46.1]], "sites_fractional": [["Ga", 0.9991, 0.4994, 0.6096], ["Ga", 0.1691, 0.8349, 0.6084], ["Ga", 0.9975, 0.997, 0.6071], ["Ga", 0.1671, 0.3333, 0.6083], ["Ga", 0.3355, 0.6672, 0.6103], ["Ga", 0.3319, 0.1704, 0.6041], ["Ga", 0.4996, 0.4998, 0.6079], ["Ga", 0.6616, 0.8324, 0.6106], ["Ga", 0.5027, 0.0023, 0.6068], ["Ga", 0.6693, 0.3341, 0.6081], ["Ga", 0.833, 0.6657, 0.6071], ["Ga", 0.8328, 0.1642, 0.6115], ["N", 0.1674, 0.6674, 0.5956], ["N", 0.3335, 0.0008, 0.5941], ["N", 0.1616, 0.1652, 0.5934], ["N", 0.334, 0.5004, 0.594], ["N", 0.4978, 0.8334, 0.5945], ["N", 0.5038, 0.3341, 0.5938], ["N", 0.6678, 0.6696, 0.5951], ["N", 0.8295, 0.998, 0.5957], ["N", 0.6708, 0.1681, 0.5945], ["N", 0.8346, 0.5001, 0.5943], ["N", 0.0019, 0.8324, 0.5941], ["N", 0.9966, 0.3306, 0.5956], ["Ga", 0.1671, 0.6665, 0.5529], ["Ga", 0.3332, 0.9992, 0.5517], ["Ga", 0.1652, 0.1668, 0.5514], ["Ga", 0.3334, 0.5003, 0.5523], ["Ga", 0.4996, 0.8325, 0.5525], ["Ga", 0.5017, 0.3343, 0.5517], ["Ga", 0.6669, 0.6677, 0.5526], ["Ga", 0.8319, 0.9999, 0.553], ["Ga", 0.6682, 0.1672, 0.5524], ["Ga", 0.8341, 0.4999, 0.5522], ["Ga", 0.0007, 0.8332, 0.552], ["Ga", 0.9989, 0.3325, 0.553], ["N", 0.0, 0.5, 0.5384], ["N", 0.1667, 0.8333, 0.5384], ["N", 0.0, 0.0, 0.5384], ["N", 0.1667, 0.3333, 0.5384], ["N", 0.3333, 0.6667, 0.5384], ["N", 0.3333, 0.1667, 0.5384], ["N", 0.5, 0.5, 0.5384], ["N", 0.6667, 0.8333, 0.5384], ["N", 0.5, 0.0, 0.5384], ["N", 0.6667, 0.3333, 0.5384], ["N", 0.8333, 0.6667, 0.5384], ["N", 0.8333, 0.1667, 0.5384], ["Ga", 0.0, 0.5, 0.496], ["Ga", 0.1667, 0.8333, 0.496], ["Ga", 0.0, 0.0, 0.496], ["Ga", 0.1667, 0.3333, 0.496], ["Ga", 0.3333, 0.6667, 0.496], ["Ga", 0.3333, 0.1667, 0.496], ["Ga", 0.5, 0.5, 0.496], ["Ga", 0.6667, 0.8333, 0.496], ["Ga", 0.5, 0.0, 0.496], ["Ga", 0.6667, 0.3333, 0.496], ["Ga", 0.8333, 0.6667, 0.496], ["Ga", 0.8333, 0.1667, 0.496], ["N", 0.1667, 0.6667, 0.4821], ["N", 0.3333, 1.0, 0.4821], ["N", 0.1667, 0.1667, 0.4821], ["N", 0.3333, 0.5, 0.4821], ["N", 0.5, 0.8333, 0.4821], ["N", 0.5, 0.3333, 0.4821], ["N", 0.6667, 0.6667, 0.4821], ["N", 0.8333, 1.0, 0.4821], ["N", 0.6667, 0.1667, 0.4821], ["N", 0.8333, 0.5, 0.4821], ["N", 0.0, 0.8333, 0.4821], ["N", 1.0, 0.3333, 0.4821], ["Ga", 0.1667, 0.6667, 0.4396], ["Ga", 0.3333, 1.0, 0.4396], ["Ga", 0.1667, 0.1667, 0.4396], ["Ga", 0.3333, 0.5, 0.4396], ["Ga", 0.5, 0.8333, 0.4396], ["Ga", 0.5, 0.3333, 0.4396], ["Ga", 0.6667, 0.6667, 0.4396], ["Ga", 0.8333, 1.0, 0.4396], ["Ga", 0.6667, 0.1667, 0.4396], ["Ga", 0.8333, 0.5, 0.4396], ["Ga", 0.0, 0.8333, 0.4396], ["Ga", 1.0, 0.3333, 0.4396], ["N", 0.0, 0.5, 0.4257], ["N", 0.1667, 0.8333, 0.4257], ["N", 0.0, 0.0, 0.4257], ["N", 0.1667, 0.3333, 0.4257], ["N", 0.3333, 0.6667, 0.4257], ["N", 0.3333, 0.1667, 0.4257], ["N", 0.5, 0.5, 0.4257], ["N", 0.6667, 0.8333, 0.4257], ["N", 0.5, 0.0, 0.4257], ["N", 0.6667, 0.3333, 0.4257], ["N", 0.8333, 0.6667, 0.4257], ["N", 0.8333, 0.1667, 0.4257], ["Ga", 0.0, 0.5, 0.3833], ["Ga", 0.1667, 0.8333, 0.3833], ["Ga", 0.0, 0.0, 0.3833], ["Ga", 0.1667, 0.3333, 0.3833], ["Ga", 0.3333, 0.6667, 0.3833], ["Ga", 0.3333, 0.1667, 0.3833], ["Ga", 0.5, 0.5, 0.3833], ["Ga", 0.6667, 0.8333, 0.3833], ["Ga", 0.5, 0.0, 0.3833], ["Ga", 0.6667, 0.3333, 0.3833], ["Ga", 0.8333, 0.6667, 0.3833], ["Ga", 0.8333, 0.1667, 0.3833], ["N", 0.1667, 0.6667, 0.3694], ["N", 0.3333, 1.0, 0.3694], ["N", 0.1667, 0.1667, 0.3694], ["N", 0.3333, 0.5, 0.3694], ["N", 0.5, 0.8333, 0.3694], ["N", 0.5, 0.3333, 0.3694], ["N", 0.6667, 0.6667, 0.3694], ["N", 0.8333, 1.0, 0.3694], ["N", 0.6667, 0.1667, 0.3694], ["N", 0.8333, 0.5, 0.3694], ["N", 0.0, 0.8333, 0.3694], ["N", 1.0, 0.3333, 0.3694], ["H", 0.3333, 1.0, 0.3473], ["H", 0.1667, 0.1667, 0.3473], ["H", 0.3333, 0.5, 0.3473], ["H", 0.5, 0.8333, 0.3473], ["H", 0.6667, 0.6667, 0.3473], ["H", 0.6667, 0.1667, 0.3473], ["H", 0.8333, 0.5, 0.3473], ["H", 0.0, 0.8333, 0.3473], ["H", 1.0, 0.3333, 0.3473], ["Ga", 0.9982, 0.5009, 0.002], ["Ga", 0.1646, 0.8332, 0.0003], ["Ga", 0.9914, 0.9968, 0.9998], ["Ga", 0.1641, 0.3373, 0.0002], ["Ga", 0.3283, 0.6706, 0.0004], ["Ga", 0.3322, 0.1666, 0.0016], ["Ga", 0.4944, 0.4986, 0.9976], ["Ga", 0.6635, 0.8375, 0.0017], ["Ga", 0.5042, 0.0085, 0.0005], ["Ga", 0.6682, 0.3401, 0.999], ["Ga", 0.8323, 0.6671, 0.0011], ["Ga", 0.8317, 0.1695, 0.0002], ["N", 0.1631, 0.6675, 0.015], ["N", 0.3324, 0.9998, 0.0139], ["N", 0.1619, 0.1662, 0.0123], ["N", 0.333, 0.5039, 0.0134], ["N", 0.4952, 0.8364, 0.0146], ["N", 0.4996, 0.3373, 0.0135], ["N", 0.662, 0.6661, 0.0123], ["N", 0.831, 0.003, 0.0151], ["N", 0.6683, 0.1744, 0.0144], ["N", 0.8319, 0.502, 0.015], ["N", 0.9992, 0.8354, 0.014], ["N", 0.9981, 0.3342, 0.0148], ["Ga", 0.1665, 0.6668, 0.0568], ["Ga", 0.3335, 0.9994, 0.0563], ["Ga", 0.1656, 0.1665, 0.0558], ["Ga", 0.334, 0.5008, 0.0559], ["Ga", 0.4991, 0.8338, 0.0565], ["Ga", 0.5009, 0.3347, 0.056], ["Ga", 0.6655, 0.6659, 0.0558], ["Ga", 0.8334, 0.0008, 0.0568], ["Ga", 0.6673, 0.168, 0.0564], ["Ga", 0.8329, 0.4997, 0.0567], ["Ga", 0.0002, 0.8337, 0.0563], ["Ga", 0.9997, 0.3332, 0.0567], ["N", 0.0, 0.5, 0.0702], ["N", 0.1667, 0.8333, 0.0702], ["N", 0.0, 0.0, 0.0702], ["N", 0.1667, 0.3333, 0.0702], ["N", 0.3333, 0.6667, 0.0702], ["N", 0.3333, 0.1667, 0.0702], ["N", 0.5, 0.5, 0.0702], ["N", 0.6667, 0.8333, 0.0702], ["N", 0.5, 0.0, 0.0702], ["N", 0.6667, 0.3333, 0.0702], ["N", 0.8333, 0.6667, 0.0702], ["N", 0.8333, 0.1667, 0.0702], ["Ga", 0.0, 0.5, 0.1127], ["Ga", 0.1667, 0.8333, 0.1127], ["Ga", 0.0, 0.0, 0.1127], ["Ga", 0.1667, 0.3333, 0.1127], ["Ga", 0.3333, 0.6667, 0.1127], ["Ga", 0.3333, 0.1667, 0.1127], ["Ga", 0.5, 0.5, 0.1127], ["Ga", 0.6667, 0.8333, 0.1127], ["Ga", 0.5, 0.0, 0.1127], ["Ga", 0.6667, 0.3333, 0.1127], ["Ga", 0.8333, 0.6667, 0.1127], ["Ga", 0.8333, 0.1667, 0.1127], ["N", 0.1667, 0.6667, 0.1266], ["N", 0.3333, 1.0, 0.1266], ["N", 0.1667, 0.1667, 0.1266], ["N", 0.3333, 0.5, 0.1266], ["N", 0.5, 0.8333, 0.1266], ["N", 0.5, 0.3333, 0.1266], ["N", 0.6667, 0.6667, 0.1266], ["N", 0.8333, 1.0, 0.1266], ["N", 0.6667, 0.1667, 0.1266], ["N", 0.8333, 0.5, 0.1266], ["N", 0.0, 0.8333, 0.1266], ["N", 1.0, 0.3333, 0.1266], ["Ga", 0.1667, 0.6667, 0.169], ["Ga", 0.3333, 1.0, 0.169], ["Ga", 0.1667, 0.1667, 0.169], ["Ga", 0.3333, 0.5, 0.169], ["Ga", 0.5, 0.8333, 0.169], ["Ga", 0.5, 0.3333, 0.169], ["Ga", 0.6667, 0.6667, 0.169], ["Ga", 0.8333, 1.0, 0.169], ["Ga", 0.6667, 0.1667, 0.169], ["Ga", 0.8333, 0.5, 0.169], ["Ga", 0.0, 0.8333, 0.169], ["Ga", 1.0, 0.3333, 0.169], ["N", 0.0, 0.5, 0.1829], ["N", 0.1667, 0.8333, 0.1829], ["N", 0.0, 0.0, 0.1829], ["N", 0.1667, 0.3333, 0.1829], ["N", 0.3333, 0.6667, 0.1829], ["N", 0.3333, 0.1667, 0.1829], ["N", 0.5, 0.5, 0.1829], ["N", 0.6667, 0.8333, 0.1829], ["N", 0.5, 0.0, 0.1829], ["N", 0.6667, 0.3333, 0.1829], ["N", 0.8333, 0.6667, 0.1829], ["N", 0.8333, 0.1667, 0.1829], ["Ga", 0.0, 0.5, 0.2254], ["Ga", 0.1667, 0.8333, 0.2254], ["Ga", 0.0, 0.0, 0.2254], ["Ga", 0.1667, 0.3333, 0.2254], ["Ga", 0.3333, 0.6667, 0.2254], ["Ga", 0.3333, 0.1667, 0.2254], ["Ga", 0.5, 0.5, 0.2254], ["Ga", 0.6667, 0.8333, 0.2254], ["Ga", 0.5, 0.0, 0.2254], ["Ga", 0.6667, 0.3333, 0.2254], ["Ga", 0.8333, 0.6667, 0.2254], ["Ga", 0.8333, 0.1667, 0.2254], ["N", 0.1667, 0.6667, 0.2392], ["N", 0.3333, 1.0, 0.2392], ["N", 0.1667, 0.1667, 0.2392], ["N", 0.3333, 0.5, 0.2392], ["N", 0.5, 0.8333, 0.2392], ["N", 0.5, 0.3333, 0.2392], ["N", 0.6667, 0.6667, 0.2392], ["N", 0.8333, 1.0, 0.2392], ["N", 0.6667, 0.1667, 0.2392], ["N", 0.8333, 0.5, 0.2392], ["N", 0.0, 0.8333, 0.2392], ["N", 1.0, 0.3333, 0.2392], ["H", 0.3333, 1.0, 0.2614], ["H", 0.1667, 0.1667, 0.2614], ["H", 0.3333, 0.5, 0.2614], ["H", 0.5, 0.8333, 0.2614], ["H", 0.6667, 0.6667, 0.2614], ["H", 0.6667, 0.1667, 0.2614], ["H", 0.8333, 0.5, 0.2614], ["H", 0.0, 0.8333, 0.2614], ["H", 1.0, 0.3333, 0.2614], ["O", 0.6713, 0.7975, 0.8168], ["N", 0.6802, 0.3605, 0.9571], ["O", 0.9752, 0.962, 0.6469], ["O", 0.1261, 0.6244, 0.7349], ["Ti", 0.0054, 0.3125, 0.9356], ["N", 0.3205, 0.6852, 0.9587], ["Ti", 0.1712, 0.4972, 0.6646], ["Ti", 0.53, 0.9377, 0.7301], ["O", 0.1278, 0.1799, 0.8614], ["O", 0.6586, 0.9823, 0.9134], ["O", 0.5596, 0.6583, 0.8635], ["O", 0.807, 0.1334, 0.6525], ["O", 0.6523, 0.8674, 0.963], ["O", 0.253, 0.5105, 0.7591], ["Ti", 0.8545, 0.8777, 0.8338], ["O", 0.4974, 0.8508, 0.8585], ["Ti", 0.2223, 0.2395, 0.675], ["Ti", 0.9991, 0.8106, 0.6671], ["O", 0.6679, 0.5026, 0.6906], ["N", 0.0542, 0.1433, 0.6981], ["O", 0.7646, 0.8187, 0.9169], ["O", 0.5215, 0.4856, 0.6459], ["O", 0.7584, 0.9318, 0.7077], ["Ti", 0.3413, 0.5427, 0.938], ["Ti", 0.8997, 0.7969, 0.9324], ["O", 0.1141, 0.3312, 0.8163], ["O", 0.1283, 0.8633, 0.7271], ["Ti", 0.4761, 0.703, 0.8347], ["Si", 0.5239, 0.499, 0.6804], ["Ti", 0.6692, 0.6547, 0.7895], ["O", 0.1917, 0.7468, 0.861], ["O", 0.5021, 0.175, 0.687], ["O", 0.1794, 0.468, 0.7028], ["Ti", 0.1375, 0.5065, 0.8231], ["O", 0.3833, 0.3625, 0.6937], ["O", 0.842, 0.6529, 0.9611], ["Ti", 0.8109, 0.4862, 0.677], ["O", 0.1924, 0.4685, 0.9116], ["O", 0.6296, 0.8299, 0.6498], ["Si", 0.1332, 0.4819, 0.7353], ["Ti", 0.4102, 0.1617, 0.7249], ["O", 0.3042, 0.2608, 0.9121], ["N", 0.9922, 0.1566, 0.9164], ["O", 0.2517, 0.9838, 0.8779], ["O", 0.1619, 0.3707, 0.9608], ["O", 0.8531, 0.7325, 0.8075], ["O", 0.5449, 0.0392, 0.9606], ["Si", 0.4922, 0.7472, 0.6712], ["O", 0.6802, 0.1097, 0.7067], ["O", 0.0354, 0.4674, 0.8589], ["O", 0.5356, 0.2103, 0.914], ["O", 0.7336, 0.3125, 0.7641], ["Ti", 0.829, 0.0161, 0.938], ["O", 0.4638, 0.7806, 0.7555], ["Si", 0.2313, 0.7573, 0.9393], ["O", 0.4773, 0.695, 0.9165], ["Ti", 0.3527, 0.921, 0.8581], ["Ti", 0.2984, 0.068, 0.7929], ["O", 0.6515, 0.4817, 0.7876], ["O", 0.9754, 0.8274, 0.8558], ["O", 0.3147, 0.1717, 0.6443], ["Ti", 0.9966, 0.7069, 0.7918], ["O", 0.4814, 0.2069, 0.7902], ["O", 0.9432, 0.8768, 0.6964], ["O", 0.7878, 0.9195, 0.8661], ["Ti", 0.0785, 0.8129, 0.8824], ["O", 0.9331, 0.9492, 0.9609], ["O", 0.248, 0.0743, 0.6944], ["O", 0.8094, 0.3548, 0.7], ["O", 0.2932, 0.5717, 0.8531], ["N", 0.847, 0.1751, 0.9588], ["N", 0.442, 0.0292, 0.7397], ["O", 0.158, 0.8175, 0.9605], ["O", 0.8495, 0.3492, 0.9181], ["O", 0.0329, 0.5689, 0.8051], ["O", 0.9694, 0.6525, 0.695], ["O", 0.5192, 0.6371, 0.6903], ["Ti", 0.0989, 0.0155, 0.7265], ["O", 0.967, 0.9959, 0.753], ["Ti", 0.4499, 0.2909, 0.9363], ["O", 0.9583, 0.048, 0.8182], ["O", 0.7026, 0.7422, 0.7562], ["Ti", 0.8676, 0.5111, 0.9379], ["Si", 0.1081, 0.1863, 0.8263], ["O", 0.4545, 0.4691, 0.9562], ["Ti", 0.8966, 0.0163, 0.6796], ["N", 0.3383, 0.6555, 0.6511], ["Si", 0.6001, 0.3348, 0.7714], ["Ti", 0.6729, 0.1731, 0.6711], ["Ti", 0.1742, 0.5757, 0.8812], ["Ti", 0.6313, 0.8139, 0.8864], ["O", 0.7249, 0.053, 0.7545], ["O", 0.3559, 0.1676, 0.9622], ["O", 0.016, 0.5012, 0.6499], ["Ti", 0.3524, 0.0533, 0.6644], ["O", 0.1234, 0.6638, 0.9134], ["O", 0.1795, 0.8723, 0.6499], ["O", 0.9266, 0.6539, 0.7551], ["O", 0.3637, 0.874, 0.9204], ["O", 0.3592, 0.9882, 0.8241], ["O", 0.3122, 0.6738, 0.8055], ["O", 0.5335, 0.3317, 0.74], ["Si", 0.3773, 0.6457, 0.7756], ["Ti", 0.6701, 0.2103, 0.9363], ["O", 0.9854, 0.342, 0.7429], ["O", 0.8638, 0.6621, 0.647], ["Ti", 0.1351, 0.129, 0.8981], ["O", 0.5063, 0.0406, 0.6463], ["N", 0.1732, 0.3377, 0.649], ["Ti", 0.5147, 0.872, 0.9392], ["O", 0.1441, 0.8755, 0.7897], ["O", 0.2265, 0.1607, 0.8111], ["O", 0.9015, 0.6598, 0.9088], ["O", 0.7147, 0.3408, 0.6477], ["O", 0.2517, 0.1163, 0.7512], ["Si", 0.0346, 0.6975, 0.7282], ["O", 0.0573, 0.9354, 0.9112], ["Ti", 0.7865, 0.9272, 0.7458], ["O", 0.9912, 0.5002, 0.9616], ["O", 0.4705, 0.8479, 0.694], ["O", 0.4733, 0.5952, 0.7941], ["Ti", 0.797, 0.2416, 0.7377]]}, "structure_after_r2scan": {"lattice_angstrom": [[9.567, 5.524, 0.0], [-9.567, 5.524, 0.0], [0.0, 0.0, 46.1]], "sites_fractional": [["Ga", 0.0007, 0.4969, 0.6096], ["Ga", 0.1705, 0.8331, 0.6083], ["Ga", 0.9973, 0.9936, 0.6074], ["Ga", 0.1683, 0.3307, 0.6082], ["Ga", 0.3364, 0.6648, 0.6104], ["Ga", 0.3329, 0.1684, 0.6048], ["Ga", 0.5009, 0.4977, 0.6082], ["Ga", 0.6619, 0.83, 0.6106], ["Ga", 0.5039, 0.0009, 0.6068], ["Ga", 0.6706, 0.3321, 0.6082], ["Ga", 0.8339, 0.6629, 0.6072], ["Ga", 0.8339, 0.162, 0.6113], ["N", 0.1685, 0.6655, 0.5957], ["N", 0.3347, 0.9996, 0.5941], ["N", 0.1624, 0.1619, 0.5937], ["N", 0.3355, 0.4985, 0.5942], ["N", 0.4987, 0.8319, 0.5947], ["N", 0.5042, 0.3319, 0.594], ["N", 0.6688, 0.6675, 0.5953], ["N", 0.8303, 0.9956, 0.5957], ["N", 0.672, 0.1665, 0.5945], ["N", 0.836, 0.4979, 0.5943], ["N", 0.0026, 0.8299, 0.5942], ["N", 0.9982, 0.3286, 0.5955], ["Ga", 0.1672, 0.6663, 0.553], ["Ga", 0.3334, 0.9993, 0.5518], ["Ga", 0.1653, 0.1665, 0.5517], ["Ga", 0.3337, 0.5002, 0.5524], ["Ga", 0.4996, 0.8324, 0.5526], ["Ga", 0.5016, 0.3341, 0.5519], ["Ga", 0.6669, 0.6675, 0.5527], ["Ga", 0.8321, 0.9997, 0.5531], ["Ga", 0.6683, 0.1671, 0.5524], ["Ga", 0.8342, 0.4997, 0.5522], ["Ga", 0.0006, 0.833, 0.5521], ["Ga", 0.999, 0.3323, 0.5531], ["N", 0.0, 0.5, 0.5384], ["N", 0.1667, 0.8333, 0.5384], ["N", 0.0, 0.0, 0.5384], ["N", 0.1667, 0.3333, 0.5384], ["N", 0.3333, 0.6667, 0.5384], ["N", 0.3333, 0.1667, 0.5384], ["N", 0.5, 0.5, 0.5384], ["N", 0.6667, 0.8333, 0.5384], ["N", 0.5, 0.0, 0.5384], ["N", 0.6667, 0.3333, 0.5384], ["N", 0.8333, 0.6667, 0.5384], ["N", 0.8333, 0.1667, 0.5384], ["Ga", 0.0, 0.5, 0.496], ["Ga", 0.1667, 0.8333, 0.496], ["Ga", 0.0, 0.0, 0.496], ["Ga", 0.1667, 0.3333, 0.496], ["Ga", 0.3333, 0.6667, 0.496], ["Ga", 0.3333, 0.1667, 0.496], ["Ga", 0.5, 0.5, 0.496], ["Ga", 0.6667, 0.8333, 0.496], ["Ga", 0.5, 0.0, 0.496], ["Ga", 0.6667, 0.3333, 0.496], ["Ga", 0.8333, 0.6667, 0.496], ["Ga", 0.8333, 0.1667, 0.496], ["N", 0.1667, 0.6667, 0.4821], ["N", 0.3333, 1.0, 0.4821], ["N", 0.1667, 0.1667, 0.4821], ["N", 0.3333, 0.5, 0.4821], ["N", 0.5, 0.8333, 0.4821], ["N", 0.5, 0.3333, 0.4821], ["N", 0.6667, 0.6667, 0.4821], ["N", 0.8333, 1.0, 0.4821], ["N", 0.6667, 0.1667, 0.4821], ["N", 0.8333, 0.5, 0.4821], ["N", 0.0, 0.8333, 0.4821], ["N", 1.0, 0.3333, 0.4821], ["Ga", 0.1667, 0.6667, 0.4396], ["Ga", 0.3333, 1.0, 0.4396], ["Ga", 0.1667, 0.1667, 0.4396], ["Ga", 0.3333, 0.5, 0.4396], ["Ga", 0.5, 0.8333, 0.4396], ["Ga", 0.5, 0.3333, 0.4396], ["Ga", 0.6667, 0.6667, 0.4396], ["Ga", 0.8333, 1.0, 0.4396], ["Ga", 0.6667, 0.1667, 0.4396], ["Ga", 0.8333, 0.5, 0.4396], ["Ga", 0.0, 0.8333, 0.4396], ["Ga", 1.0, 0.3333, 0.4396], ["N", 0.0, 0.5, 0.4257], ["N", 0.1667, 0.8333, 0.4257], ["N", 0.0, 0.0, 0.4257], ["N", 0.1667, 0.3333, 0.4257], ["N", 0.3333, 0.6667, 0.4257], ["N", 0.3333, 0.1667, 0.4257], ["N", 0.5, 0.5, 0.4257], ["N", 0.6667, 0.8333, 0.4257], ["N", 0.5, 0.0, 0.4257], ["N", 0.6667, 0.3333, 0.4257], ["N", 0.8333, 0.6667, 0.4257], ["N", 0.8333, 0.1667, 0.4257], ["Ga", 0.0, 0.5, 0.3833], ["Ga", 0.1667, 0.8333, 0.3833], ["Ga", 0.0, 0.0, 0.3833], ["Ga", 0.1667, 0.3333, 0.3833], ["Ga", 0.3333, 0.6667, 0.3833], ["Ga", 0.3333, 0.1667, 0.3833], ["Ga", 0.5, 0.5, 0.3833], ["Ga", 0.6667, 0.8333, 0.3833], ["Ga", 0.5, 0.0, 0.3833], ["Ga", 0.6667, 0.3333, 0.3833], ["Ga", 0.8333, 0.6667, 0.3833], ["Ga", 0.8333, 0.1667, 0.3833], ["N", 0.1667, 0.6667, 0.3694], ["N", 0.3333, 1.0, 0.3694], ["N", 0.1667, 0.1667, 0.3694], ["N", 0.3333, 0.5, 0.3694], ["N", 0.5, 0.8333, 0.3694], ["N", 0.5, 0.3333, 0.3694], ["N", 0.6667, 0.6667, 0.3694], ["N", 0.8333, 1.0, 0.3694], ["N", 0.6667, 0.1667, 0.3694], ["N", 0.8333, 0.5, 0.3694], ["N", 0.0, 0.8333, 0.3694], ["N", 1.0, 0.3333, 0.3694], ["H", 0.3333, 1.0, 0.3473], ["H", 0.1667, 0.1667, 0.3473], ["H", 0.3333, 0.5, 0.3473], ["H", 0.5, 0.8333, 0.3473], ["H", 0.6667, 0.6667, 0.3473], ["H", 0.6667, 0.1667, 0.3473], ["H", 0.8333, 0.5, 0.3473], ["H", 0.0, 0.8333, 0.3473], ["H", 1.0, 0.3333, 0.3473], ["Ga", 0.9987, 0.5003, 0.0015], ["Ga", 0.1649, 0.8323, 1.0], ["Ga", 0.9924, 0.9956, 0.9997], ["Ga", 0.1645, 0.3367, 0.0002], ["Ga", 0.3288, 0.6698, 0.0002], ["Ga", 0.3322, 0.1656, 0.0014], ["Ga", 0.4947, 0.4973, 0.9977], ["Ga", 0.6638, 0.8364, 0.0016], ["Ga", 0.5054, 0.0076, 0.0], ["Ga", 0.6674, 0.3387, 0.9995], ["Ga", 0.8331, 0.6668, 0.0013], ["Ga", 0.8325, 0.1681, 0.0004], ["N", 0.1634, 0.6668, 0.0148], ["N", 0.3332, 0.9988, 0.0136], ["N", 0.1623, 0.1657, 0.0124], ["N", 0.3336, 0.5034, 0.0134], ["N", 0.496, 0.8359, 0.0144], ["N", 0.4989, 0.336, 0.0137], ["N", 0.6625, 0.6652, 0.0125], ["N", 0.8318, 0.0016, 0.015], ["N", 0.6688, 0.1733, 0.0144], ["N", 0.8327, 0.5012, 0.015], ["N", 0.0003, 0.8348, 0.0141], ["N", 0.9987, 0.3341, 0.0148], ["Ga", 0.1664, 0.6667, 0.0566], ["Ga", 0.3336, 0.9993, 0.0561], ["Ga", 0.1655, 0.1665, 0.0558], ["Ga", 0.3339, 0.5008, 0.0559], ["Ga", 0.499, 0.8338, 0.0564], ["Ga", 0.5007, 0.3346, 0.0561], ["Ga", 0.6654, 0.6658, 0.0557], ["Ga", 0.8335, 0.0007, 0.0567], ["Ga", 0.6672, 0.1678, 0.0564], ["Ga", 0.8331, 0.4996, 0.0567], ["Ga", 0.0004, 0.8338, 0.0563], ["Ga", 0.9996, 0.3333, 0.0566], ["N", 0.0, 0.5, 0.0702], ["N", 0.1667, 0.8333, 0.0702], ["N", 0.0, 0.0, 0.0702], ["N", 0.1667, 0.3333, 0.0702], ["N", 0.3333, 0.6667, 0.0702], ["N", 0.3333, 0.1667, 0.0702], ["N", 0.5, 0.5, 0.0702], ["N", 0.6667, 0.8333, 0.0702], ["N", 0.5, 0.0, 0.0702], ["N", 0.6667, 0.3333, 0.0702], ["N", 0.8333, 0.6667, 0.0702], ["N", 0.8333, 0.1667, 0.0702], ["Ga", 0.0, 0.5, 0.1127], ["Ga", 0.1667, 0.8333, 0.1127], ["Ga", 0.0, 0.0, 0.1127], ["Ga", 0.1667, 0.3333, 0.1127], ["Ga", 0.3333, 0.6667, 0.1127], ["Ga", 0.3333, 0.1667, 0.1127], ["Ga", 0.5, 0.5, 0.1127], ["Ga", 0.6667, 0.8333, 0.1127], ["Ga", 0.5, 0.0, 0.1127], ["Ga", 0.6667, 0.3333, 0.1127], ["Ga", 0.8333, 0.6667, 0.1127], ["Ga", 0.8333, 0.1667, 0.1127], ["N", 0.1667, 0.6667, 0.1266], ["N", 0.3333, 1.0, 0.1266], ["N", 0.1667, 0.1667, 0.1266], ["N", 0.3333, 0.5, 0.1266], ["N", 0.5, 0.8333, 0.1266], ["N", 0.5, 0.3333, 0.1266], ["N", 0.6667, 0.6667, 0.1266], ["N", 0.8333, 1.0, 0.1266], ["N", 0.6667, 0.1667, 0.1266], ["N", 0.8333, 0.5, 0.1266], ["N", 0.0, 0.8333, 0.1266], ["N", 1.0, 0.3333, 0.1266], ["Ga", 0.1667, 0.6667, 0.169], ["Ga", 0.3333, 1.0, 0.169], ["Ga", 0.1667, 0.1667, 0.169], ["Ga", 0.3333, 0.5, 0.169], ["Ga", 0.5, 0.8333, 0.169], ["Ga", 0.5, 0.3333, 0.169], ["Ga", 0.6667, 0.6667, 0.169], ["Ga", 0.8333, 1.0, 0.169], ["Ga", 0.6667, 0.1667, 0.169], ["Ga", 0.8333, 0.5, 0.169], ["Ga", 0.0, 0.8333, 0.169], ["Ga", 1.0, 0.3333, 0.169], ["N", 0.0, 0.5, 0.1829], ["N", 0.1667, 0.8333, 0.1829], ["N", 0.0, 0.0, 0.1829], ["N", 0.1667, 0.3333, 0.1829], ["N", 0.3333, 0.6667, 0.1829], ["N", 0.3333, 0.1667, 0.1829], ["N", 0.5, 0.5, 0.1829], ["N", 0.6667, 0.8333, 0.1829], ["N", 0.5, 0.0, 0.1829], ["N", 0.6667, 0.3333, 0.1829], ["N", 0.8333, 0.6667, 0.1829], ["N", 0.8333, 0.1667, 0.1829], ["Ga", 0.0, 0.5, 0.2254], ["Ga", 0.1667, 0.8333, 0.2254], ["Ga", 0.0, 0.0, 0.2254], ["Ga", 0.1667, 0.3333, 0.2254], ["Ga", 0.3333, 0.6667, 0.2254], ["Ga", 0.3333, 0.1667, 0.2254], ["Ga", 0.5, 0.5, 0.2254], ["Ga", 0.6667, 0.8333, 0.2254], ["Ga", 0.5, 0.0, 0.2254], ["Ga", 0.6667, 0.3333, 0.2254], ["Ga", 0.8333, 0.6667, 0.2254], ["Ga", 0.8333, 0.1667, 0.2254], ["N", 0.1667, 0.6667, 0.2392], ["N", 0.3333, 1.0, 0.2392], ["N", 0.1667, 0.1667, 0.2392], ["N", 0.3333, 0.5, 0.2392], ["N", 0.5, 0.8333, 0.2392], ["N", 0.5, 0.3333, 0.2392], ["N", 0.6667, 0.6667, 0.2392], ["N", 0.8333, 1.0, 0.2392], ["N", 0.6667, 0.1667, 0.2392], ["N", 0.8333, 0.5, 0.2392], ["N", 0.0, 0.8333, 0.2392], ["N", 1.0, 0.3333, 0.2392], ["H", 0.3333, 1.0, 0.2614], ["H", 0.1667, 0.1667, 0.2614], ["H", 0.3333, 0.5, 0.2614], ["H", 0.5, 0.8333, 0.2614], ["H", 0.6667, 0.6667, 0.2614], ["H", 0.6667, 0.1667, 0.2614], ["H", 0.8333, 0.5, 0.2614], ["H", 0.0, 0.8333, 0.2614], ["H", 1.0, 0.3333, 0.2614], ["O", 0.6782, 0.7779, 0.8177], ["N", 0.675, 0.3568, 0.9578], ["O", 0.9741, 0.9517, 0.647], ["O", 0.1325, 0.6112, 0.7327], ["Ti", 0.9999, 0.3107, 0.9366], ["N", 0.3194, 0.6812, 0.9586], ["Ti", 0.1734, 0.4892, 0.6648], ["Ti", 0.5348, 0.9275, 0.7301], ["O", 0.1266, 0.1675, 0.8615], ["O", 0.6631, 0.9713, 0.9125], ["O", 0.5635, 0.6448, 0.8648], ["O", 0.81, 0.1304, 0.6522], ["O", 0.6539, 0.8639, 0.9629], ["O", 0.2574, 0.4984, 0.7588], ["Ti", 0.8671, 0.8665, 0.8336], ["O", 0.5068, 0.8399, 0.8566], ["Ti", 0.2273, 0.2373, 0.6757], ["Ti", 0.0023, 0.8026, 0.6669], ["O", 0.6728, 0.5002, 0.6909], ["N", 0.057, 0.1337, 0.6981], ["O", 0.7718, 0.8121, 0.9174], ["O", 0.5243, 0.4812, 0.646], ["O", 0.7603, 0.917, 0.708], ["Ti", 0.3373, 0.5359, 0.9383], ["Ti", 0.9104, 0.7934, 0.9321], ["O", 0.1211, 0.3196, 0.8161], ["O", 0.1373, 0.8525, 0.7259], ["Ti", 0.4842, 0.686, 0.8346], ["Si", 0.5278, 0.4943, 0.6806], ["Ti", 0.6766, 0.6419, 0.7896], ["O", 0.2028, 0.74, 0.8585], ["O", 0.5074, 0.1679, 0.6877], ["O", 0.1868, 0.4506, 0.7024], ["Ti", 0.1432, 0.4946, 0.8228], ["O", 0.3907, 0.3564, 0.6944], ["O", 0.8454, 0.6519, 0.9619], ["Ti", 0.812, 0.479, 0.6768], ["O", 0.1913, 0.4659, 0.9119], ["O", 0.6299, 0.8242, 0.6498], ["Si", 0.1387, 0.4681, 0.7345], ["Ti", 0.4169, 0.1555, 0.7254], ["O", 0.3012, 0.2625, 0.9124], ["N", 0.9889, 0.155, 0.9166], ["O", 0.2754, 0.9786, 0.8754], ["O", 0.161, 0.3684, 0.9609], ["O", 0.8637, 0.7243, 0.8068], ["O", 0.5496, 0.0378, 0.9606], ["Si", 0.493, 0.7399, 0.6711], ["O", 0.6876, 0.0991, 0.7064], ["O", 0.0406, 0.4592, 0.8584], ["O", 0.5308, 0.207, 0.9146], ["O", 0.7367, 0.2974, 0.7642], ["Ti", 0.8313, 0.0116, 0.9384], ["O", 0.4686, 0.7696, 0.7557], ["Si", 0.2346, 0.7573, 0.9391], ["O", 0.477, 0.69, 0.9166], ["Ti", 0.3689, 0.909, 0.8539], ["Ti", 0.3011, 0.0576, 0.7912], ["O", 0.6624, 0.4699, 0.7888], ["O", 0.994, 0.8277, 0.855], ["O", 0.3168, 0.1662, 0.6451], ["Ti", 0.0037, 0.6946, 0.791], ["O", 0.4839, 0.1986, 0.7903], ["O", 0.95, 0.8692, 0.6969], ["O", 0.7956, 0.9054, 0.866], ["Ti", 0.1074, 0.8227, 0.881], ["O", 0.939, 0.9485, 0.9608], ["O", 0.2546, 0.0718, 0.6953], ["O", 0.8091, 0.3444, 0.6996], ["O", 0.2979, 0.56, 0.8534], ["N", 0.8469, 0.1698, 0.9591], ["N", 0.4518, 0.024, 0.7398], ["O", 0.1548, 0.8116, 0.9601], ["O", 0.8429, 0.3429, 0.9188], ["O", 0.0393, 0.5555, 0.8041], ["O", 0.9737, 0.6436, 0.6944], ["O", 0.5207, 0.631, 0.6905], ["Ti", 0.1027, 0.0023, 0.7261], ["O", 0.9714, 0.9799, 0.7529], ["Ti", 0.4462, 0.2884, 0.9361], ["O", 0.9605, 0.0373, 0.8177], ["O", 0.7069, 0.7284, 0.7563], ["Ti", 0.86, 0.5039, 0.9387], ["Si", 0.1112, 0.1734, 0.8262], ["O", 0.4529, 0.4666, 0.9566], ["Ti", 0.8995, 0.0077, 0.68], ["N", 0.3393, 0.6485, 0.6512], ["Si", 0.6063, 0.3242, 0.7718], ["Ti", 0.6784, 0.1697, 0.6716], ["Ti", 0.18, 0.5704, 0.8803], ["Ti", 0.641, 0.8047, 0.8866], ["O", 0.7296, 0.0402, 0.7543], ["O", 0.3522, 0.1646, 0.9621], ["O", 0.0189, 0.493, 0.6497], ["Ti", 0.3567, 0.0479, 0.665], ["O", 0.1362, 0.6741, 0.9112], ["O", 0.1825, 0.8676, 0.6498], ["O", 0.9348, 0.642, 0.7542], ["O", 0.3709, 0.8784, 0.9221], ["O", 0.3712, 0.9741, 0.8204], ["O", 0.3178, 0.66, 0.8055], ["O", 0.5403, 0.3254, 0.7405], ["Si", 0.3824, 0.6331, 0.7754], ["Ti", 0.6637, 0.2054, 0.9368], ["O", 0.9896, 0.3301, 0.742], ["O", 0.8665, 0.6545, 0.6469], ["Ti", 0.1302, 0.1282, 0.8992], ["O", 0.5084, 0.038, 0.6463], ["N", 0.1773, 0.331, 0.6489], ["Ti", 0.517, 0.8636, 0.9379], ["O", 0.1507, 0.8621, 0.7885], ["O", 0.2282, 0.1449, 0.8115], ["O", 0.8977, 0.6468, 0.9104], ["O", 0.7158, 0.3374, 0.6477], ["O", 0.2566, 0.1038, 0.7516], ["Si", 0.0423, 0.6867, 0.7272], ["O", 0.07, 0.9362, 0.9101], ["Ti", 0.7908, 0.914, 0.7459], ["O", 0.9909, 0.494, 0.961], ["O", 0.4713, 0.8402, 0.694], ["O", 0.4793, 0.5833, 0.7939], ["Ti", 0.8, 0.2286, 0.7372]]}, "definitions": "The barrier for holes is the channel's valence edge less the insulator's, and that for electrons is the insulator's conduction edge less the channel's. By our own rule, the glass's valence edge passes over one filled level for every 20 anions, which in oxides usually puts it 0.2 to 0.7 eV under the highest, and with nitrogen can put it further. Its conduction edge passes over up to as many empty levels that are spread over fewer than ten atoms.", "notes_on_the_results": {"known_limit": "Against 12 measured cases on GaN and SiC, ten of this method's conduction edges were within about 0.8 eV, as often high as low. MgO's was about 3 eV too low, and that of an oxide of Al and Ti 1.5 eV too high. So a change in the barrier for electrons between insulators was no better than predicting none. "}, "run_times": ["r²SCAN and HSE06 on the channel's crystal (4 atoms): 11 s on 16 vCPUs (Intel Xeon).", "melt, quench and vibrations of the glass with PET-MAD, 6 runs (102 atoms): 1,655 to 2,467 s each on 4 vCPUs (AMD EPYC).", "r²SCAN relaxation of the glass in the DFT code, 6 runs (102 atoms): 143 to 379 s each on 16 vCPUs (AMD EPYC, Intel Xeon).", "levels of the glass in the DFT code, once with HSE06 and twice with dielectric-dependent PBE0, 6 runs (102 atoms): 258 to 703 s each on 16 vCPUs (AMD EPYC, Intel Xeon).", "melt and quench of the insulator on the channel with PET-MAD, 10 runs (290 atoms): 901 to 2,071 s each on 16 vCPUs (AMD EPYC, Intel Xeon).", "r²SCAN relaxation of the stack in the DFT code, 10 runs (380 atoms): 364 to 764 s each on 16 vCPUs (AMD EPYC)."]}